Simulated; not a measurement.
{"material": "Ta₂Ni on InGaP₂(110)", "family": "metallic compounds on III–V and II–VI semiconductors", "design": {"semiconductor": "InGaP2", "face": "(110)", "contact": "Ta2Ni"}, "name": "Ta₂Ni on InGaP₂(110)", "semiconductor": "InGaP2", "semiconductor_face": "(110)", "contact": "Ta2Ni", "contact_structure": "relaxed from COD 1524530", "contact_space_group": "I4/mcm", "spin": "none, so any magnetic order is left out", "terminating_element": null, "segregated_element": null, "method": "Periodic cells of alternating semiconductor and contact, each with two interfaces and its own orientation of the contact, which takes the strain. The learned potential PET-MAD chose each cell's endings and arrangement. Our DFT code then relaxed all but the semiconductor's middle in r²SCAN (PAW, 480 eV). A barrier joins r²SCAN's Fermi level to the bulk's HSE06 band edges through the electrostatic potential in that middle, with spin–orbit coupling in the valence edge. It and the interface energy are means of the cell's two interfaces. The interface energy is against the bulk semiconductor and the strained contact, whose strain energy is the learned potential's, at the chemical potentials given, which are in the middle of any range that is left free, and against the pure element for any added atoms. That with no reservoir has each cell at the potentials that favour it least, of those that the two crystals allow with the difference between the two mixed elements held as given. A relaxation has settled once its forces are under 0.12 eV/Å and the next step promises under 0.03 eV, or once they are under 0.35 eV/Å and two steps have gained under 0.03 eV.", "check_against_measurements": {"summary": "This method failed its comparison with measurements on such contacts. Against 47 published barriers of cleanly laid contacts on III–V crystals, nearly all pure metals and two on an antimony-covered face, it was 0.30 eV off (root mean square), and 0.19 eV too low on average. The difference between two contacts on one crystal was 0.22 eV off, which is worse than the 0.17 eV of predicting none, though the difference between two semiconductors under one metal did beat that. These compounds, the ordered alloys and interface energies are unchecked. So these values are this method's, and aren't known to be a real contact's.", "properties": {}}, "notes": ["every interface is clean and at 0 K; the search lets the outer 3 to 4 Å of each crystal mix, which for a reactive metal can take up most or all of the contact, as that may be only 11 Å thick", "the search is short and can miss the lowest arrangement, and the barriers have no image lowering or band bending", "the k-mesh is shifted to leave out the zone's centre, so states at a band's very edge aren't sampled; a negative barrier means that the Fermi level lies in the band, and its size is rough", "VASP supplied the band edges' small steps from the k-mesh to the true extrema, and the spin–orbit shift", "the two mixed elements' chemical potentials differ as the energies of formation of InP and GaP do, or as nearly as the contact allows", "InGaP₂ is an ordered crystal, which stands for the alloy with equal parts"], "caution": "Some of these results are doubtful; see the notes after them.", "electron_barrier_eV": 0.83, "hole_barrier_eV": 0.9, "hse06_band_gap_eV": 1.73, "interface_energy_J_per_m2": 0.48, "interface_energy_with_no_reservoir_J_per_m2": 0.68, "values_are": "means over the cells", "cells_without_a_result": 0, "barrier_standard_error_eV": 0.09, "barrier_standard_error_is": "from the difference between a cell's two interfaces", "chemical_potentials_against_the_elements_eV": {"In": -0.35, "Ga": -0.64, "P": -0.35, "Ta": -0.19, "Ni": -0.38}, "cells": [{"contact_face": "(310)", "contact_strains_percent": [3.3, -6.6], "area_angstrom2": 91.5, "formula": "Ga23In22Ni30P50Ta56", "electron_barrier_eV": 0.82, "hole_barrier_eV": 0.91, "interface_energy_J_per_m2": 0.48, "rough_electron_barriers_at_the_semiconductors_upper_and_lower_faces_from_the_field_in_its_middle_eV": [1.03, 0.61], "depth_of_the_deepest_atom_whose_bonding_differs_from_the_bulks_angstrom": 4.3, "k_mesh": [4, 4, 1], "largest_force_eV_per_angstrom": 0.062, "relaxation_settled": true, "thickest_mixed_layer_angstrom": 1.6, "contact_atoms": 86, "contact_atoms_over_3.6_angstrom_from_the_semiconductors": 50, "structure_from_the_learned_potential": {"lattice_angstrom": [[8.004, 5.714, 0.0], [-8.004, 5.714, 0.0], [3.611, -1.667, 37.29]], "species": ["Ta", "Ta", "Ta", "Ta", "Ni", "Ni", "Ni", "Ni", "Ta", "Ta", "Ta", "Ta", "Ta", "Ta", "Ta", "Ta", "Ni", "Ni", "Ni", "Ni", "Ta", "Ta", "Ta", "Ta", "P", "P", "P", "P", "Ni", "P", "P", "P", "In", "Ga", "Ga", "Ga", "In", "In", "In", "P", "P", "In", "P", "P", "Ga", "P", "Ga", "P", "Ga", "P", "Ga", "P", "P", "In", "P", "In", "P", "In", "P", "In", "Ga", "P", "Ga", "P", "Ga", "P", "Ga", "P", "P", "In", "P", "In", "P", "In", "P", "In", "Ga", "P", "Ga", "P", "Ga", "P", "Ga", "P", "P", "In", "P", "In", "P", "In", "P", "In", "Ga", "P", "Ga", "P", "Ga", "P", "Ga", "P", "P", "P", "P", "In", "P", "In", "In", "In", "Ga", "Ga", "In", "P", "Ga", "Ni", "Ga", "P", "P", "P", "P", "P", "P", "Ta", "Ta", "Ta", "Ni", "Ta", "Ni", "Ni", "Ni", "Ta", "Ta", "Ta", "Ta", "Ta", "Ta", "Ta", "Ta", "Ni", "Ni", "Ni", "Ni", "Ta", "Ta", "Ta", "Ta", "Ta", "Ta", "Ta", "Ta", "Ni", "Ni", "Ni", "Ni", "Ta", "Ta", "Ta", "Ta", "Ta", "Ta", "Ta", "Ta", "Ni", "Ni", "Ni", "Ni", "Ta", "Ta", "Ta", "Ta", "Ta", "Ta", "Ta", "Ta", "Ni", "Ni", "Ni", "Ni", "Ta", "Ta", "Ta", "Ta"], "cartesian_positions_angstrom": [[2.244, 9.113, -14.984], [6.263, 6.259, -14.978], [4.286, 3.925, -14.895], [0.265, 6.746, -14.868], [1.854, 2.914, -14.743], [-0.196, 4.316, -14.74], [-4.167, 7.209, -14.708], [-2.171, 5.769, -14.644], [-6.629, 6.165, -14.522], [-2.61, 3.336, -14.513], [-0.6, 9.473, -14.387], [3.52, 6.723, -14.354], [1.817, 4.9, -13.192], [-4.211, 5.349, -13.088], [-0.121, 2.428, -13.119], [-2.171, 7.645, -12.842], [1.436, 9.982, -12.662], [3.455, 8.622, -12.54], [7.448, 5.777, -12.564], [5.519, 7.34, -12.515], [2.956, 2.445, -12.425], [5.081, 4.792, -12.388], [1.027, 7.58, -12.336], [-1.07, 5.082, -12.365], [-0.602, 9.424, -11.833], [-6.392, 6.234, -11.811], [3.221, 6.514, -11.711], [0.938, 3.636, -11.21], [-1.249, 2.935, -10.694], [-3.406, 8.631, -10.736], [-0.772, 7.054, -10.672], [6.352, 6.549, -10.547], [-3.461, 4.331, -10.549], [4.386, 5.299, -9.821], [-0.487, 4.966, -9.703], [-7.403, 6.319, -9.61], [1.96, 2.578, -8.253], [-1.956, 8.371, -8.325], [-1.993, 2.7, -8.125], [-0.047, 10.198, -8.097], [-3.94, 4.38, -7.991], [1.966, 8.804, -7.76], [3.947, 4.235, -7.834], [0.059, 4.201, -7.672], [-4.002, 5.714, -6.003], [2.001, 7.021, -6.003], [8.004, 5.714, -6.003], [-2.001, 7.021, -6.003], [0.0, 5.714, -6.003], [6.003, 7.021, -6.003], [4.002, 5.714, -6.003], [-6.003, 7.021, -6.003], [-4.002, 4.406, -4.002], [2.001, 8.57, -4.002], [0.0, 10.119, -4.002], [-2.001, 8.57, -4.002], [0.0, 4.406, -4.002], [-2.001, 2.857, -4.002], [4.002, 4.406, -4.002], [2.001, 2.857, -4.002], [-4.002, 5.714, -2.001], [2.001, 7.021, -2.001], [8.004, 5.714, -2.001], [-2.001, 7.021, -2.001], [0.0, 5.714, -2.001], [6.003, 7.021, -2.001], [4.002, 5.714, -2.001], [-6.003, 7.021, -2.001], [-4.002, 4.406, 0.0], [2.001, 8.57, 0.0], [0.0, 10.119, 0.0], [-2.001, 8.57, 0.0], [0.0, 4.406, 0.0], [-2.001, 2.857, 0.0], [4.002, 4.406, 0.0], [2.001, 2.857, 0.0], [-4.002, 5.714, 2.001], [2.001, 7.021, 2.001], [8.004, 5.714, 2.001], [-2.001, 7.021, 2.001], [0.0, 5.714, 2.001], [6.003, 7.021, 2.001], [4.002, 5.714, 2.001], [-6.003, 7.021, 2.001], [-4.002, 4.406, 4.002], [2.001, 8.57, 4.002], [0.0, 10.119, 4.002], [-2.001, 8.57, 4.002], [0.0, 4.406, 4.002], [-2.001, 2.857, 4.002], [4.002, 4.406, 4.002], [2.001, 2.857, 4.002], [-4.002, 5.714, 6.003], [2.001, 7.021, 6.003], [8.004, 5.714, 6.003], [-2.001, 7.021, 6.003], [0.0, 5.714, 6.003], [6.003, 7.021, 6.003], [4.002, 5.714, 6.003], [-6.003, 7.021, 6.003], [-3.925, 4.142, 7.713], [-0.151, 10.057, 7.84], [3.914, 4.482, 7.992], [1.879, 8.565, 7.934], [0.072, 4.332, 8.091], [-2.183, 8.475, 8.162], [-1.884, 2.704, 8.178], [2.025, 2.614, 8.255], [-7.727, 5.882, 9.529], [4.102, 6.02, 9.793], [-4.614, 4.841, 9.981], [2.629, 7.758, 10.235], [-3.537, 7.576, 10.335], [-5.847, 6.926, 10.358], [0.33, 4.834, 10.39], [6.107, 7.201, 10.69], [-0.284, 9.54, 10.887], [3.558, 4.691, 11.774], [-2.63, 4.822, 11.816], [-0.444, 7.56, 11.871], [1.237, 2.072, 12.0], [7.778, 5.887, 12.239], [3.773, 8.751, 12.328], [1.842, 6.544, 12.296], [-4.605, 8.286, 12.416], [-2.217, 9.322, 12.457], [-0.592, 5.45, 12.474], [1.39, 4.115, 12.448], [-2.58, 6.89, 12.505], [-5.05, 5.818, 12.812], [-1.085, 2.973, 12.761], [5.016, 6.368, 13.066], [1.016, 9.229, 13.154], [3.382, 4.546, 14.355], [-0.614, 7.414, 14.406], [-2.553, 5.041, 14.408], [1.456, 2.205, 14.455], [-6.989, 5.484, 14.623], [-2.981, 2.603, 14.619], [-0.974, 1.209, 14.625], [-4.968, 4.058, 14.65], [2.599, 7.32, 14.872], [-1.416, 10.202, 14.908], [0.584, 4.96, 14.907], [-3.429, 7.812, 14.909], [-4.972, 6.005, 16.259], [-0.972, 3.153, 16.241], [1.034, 9.306, 16.345], [5.027, 6.447, 16.338], [0.617, 6.878, 16.627], [4.608, 4.024, 16.618], [2.61, 5.484, 16.654], [-1.393, 8.34, 16.664], [-1.792, 5.925, 16.921], [2.216, 3.078, 16.944], [-3.782, 3.532, 16.957], [0.209, 0.683, 16.96], [2.638, 7.441, 18.275], [-1.367, 10.302, 18.273], [0.645, 5.052, 18.392], [-3.352, 7.907, 18.38], [0.215, 2.63, 18.591], [-3.781, 5.483, 18.588], [-5.77, 6.924, 18.63], [-1.767, 4.063, 18.623], [5.814, 7.355, 18.862], [1.813, 10.213, 18.861], [3.823, 4.971, 18.971], [-0.18, 7.832, 18.969], [2.226, 3.17, 20.267], [-1.76, 6.016, 20.261], [0.248, 0.765, 20.309], [-3.762, 3.602, 20.295], [-0.157, 9.781, 20.598], [3.836, 6.903, 20.607], [1.836, 8.366, 20.628], [5.85, 5.524, 20.64], [-2.566, 8.836, 20.892], [1.424, 5.947, 20.926], [-4.583, 6.39, 20.947], [-0.589, 3.551, 20.966]]}, "structure_relaxed_in_r2scan": {"lattice_angstrom": [[8.004, 5.714, 0.0], [-8.004, 5.714, 0.0], [3.608, -1.687, 37.377]], "species": ["Ta", "Ta", "Ta", "Ta", "Ni", "Ni", "Ni", "Ni", "Ta", "Ta", "Ta", "Ta", "Ta", "Ta", "Ta", "Ta", "Ni", "Ni", "Ni", "Ni", "Ta", "Ta", "Ta", "Ta", "P", "P", "P", "P", "Ni", "P", "P", "P", "In", "Ga", "Ga", "Ga", "In", "In", "In", "P", "P", "In", "P", "P", "Ga", "P", "Ga", "P", "Ga", "P", "Ga", "P", "P", "In", "P", "In", "P", "In", "P", "In", "Ga", "P", "Ga", "P", "Ga", "P", "Ga", "P", "P", "In", "P", "In", "P", "In", "P", "In", "Ga", "P", "Ga", "P", "Ga", "P", "Ga", "P", "P", "In", "P", "In", "P", "In", "P", "In", "Ga", "P", "Ga", "P", "Ga", "P", "Ga", "P", "P", "P", "P", "In", "P", "In", "In", "In", "Ga", "Ga", "In", "P", "Ga", "Ni", "Ga", "P", "P", "P", "P", "P", "P", "Ta", "Ta", "Ta", "Ni", "Ta", "Ni", "Ni", "Ni", "Ta", "Ta", "Ta", "Ta", "Ta", "Ta", "Ta", "Ta", "Ni", "Ni", "Ni", "Ni", "Ta", "Ta", "Ta", "Ta", "Ta", "Ta", "Ta", "Ta", "Ni", "Ni", "Ni", "Ni", "Ta", "Ta", "Ta", "Ta", "Ta", "Ta", "Ta", "Ta", "Ni", "Ni", "Ni", "Ni", "Ta", "Ta", "Ta", "Ta", "Ta", "Ta", "Ta", "Ta", "Ni", "Ni", "Ni", "Ni", "Ta", "Ta", "Ta", "Ta"], "cartesian_positions_angstrom": [[2.236, 9.077, -14.964], [6.291, 6.262, -15.008], [4.247, 3.951, -14.91], [0.233, 6.755, -14.872], [1.831, 2.911, -14.762], [-0.224, 4.298, -14.756], [-4.189, 7.208, -14.724], [-2.186, 5.775, -14.664], [-6.619, 6.146, -14.554], [-2.606, 3.323, -14.538], [-0.605, 9.472, -14.397], [3.549, 6.715, -14.363], [1.815, 4.908, -13.228], [-4.228, 5.314, -13.149], [-0.11, 2.403, -13.098], [-2.188, 7.621, -12.825], [1.448, 9.96, -12.664], [3.449, 8.623, -12.548], [7.433, 5.78, -12.604], [5.53, 7.341, -12.557], [2.95, 2.433, -12.44], [5.074, 4.789, -12.387], [1.015, 7.564, -12.316], [-1.102, 5.063, -12.381], [-0.632, 9.427, -11.863], [-6.398, 6.238, -11.866], [3.23, 6.508, -11.733], [0.934, 3.688, -11.23], [-1.283, 2.984, -10.702], [-3.438, 8.598, -10.707], [-0.806, 7.049, -10.673], [6.418, 6.579, -10.579], [-3.491, 4.323, -10.584], [4.454, 5.313, -9.824], [-0.495, 4.971, -9.7], [-7.378, 6.289, -9.612], [1.956, 2.549, -8.282], [-2.001, 8.435, -8.266], [-1.994, 2.708, -8.129], [-0.044, 10.184, -8.088], [-3.93, 4.407, -8.013], [1.986, 8.84, -7.698], [3.919, 4.268, -7.84], [0.066, 4.194, -7.674], [-4.002, 5.714, -6.003], [2.001, 7.021, -6.003], [8.004, 5.714, -6.003], [-2.001, 7.021, -6.003], [0.0, 5.714, -6.003], [6.003, 7.021, -6.003], [4.002, 5.714, -6.003], [-6.003, 7.021, -6.003], [-4.002, 4.406, -4.002], [2.001, 8.57, -4.002], [0.0, 10.119, -4.002], [-2.001, 8.57, -4.002], [0.0, 4.406, -4.002], [-2.001, 2.857, -4.002], [4.002, 4.406, -4.002], [2.001, 2.857, -4.002], [-4.002, 5.714, -2.001], [2.001, 7.021, -2.001], [8.004, 5.714, -2.001], [-2.001, 7.021, -2.001], [0.0, 5.714, -2.001], [6.003, 7.021, -2.001], [4.002, 5.714, -2.001], [-6.003, 7.021, -2.001], [-4.002, 4.406, 0.0], [2.001, 8.57, 0.0], [0.0, 10.119, 0.0], [-2.001, 8.57, 0.0], [0.0, 4.406, 0.0], [-2.001, 2.857, 0.0], [4.002, 4.406, 0.0], [2.001, 2.857, 0.0], [-4.002, 5.714, 2.001], [2.001, 7.021, 2.001], [8.004, 5.714, 2.001], [-2.001, 7.021, 2.001], [0.0, 5.714, 2.001], [6.003, 7.021, 2.001], [4.002, 5.714, 2.001], [-6.003, 7.021, 2.001], [-4.002, 4.406, 4.002], [2.001, 8.57, 4.002], [0.0, 10.119, 4.002], [-2.001, 8.57, 4.002], [0.0, 4.406, 4.002], [-2.001, 2.857, 4.002], [4.002, 4.406, 4.002], [2.001, 2.857, 4.002], [-4.002, 5.714, 6.003], [2.001, 7.021, 6.003], [8.004, 5.714, 6.003], [-2.001, 7.021, 6.003], [0.0, 5.714, 6.003], [6.003, 7.021, 6.003], [4.002, 5.714, 6.003], [-6.003, 7.021, 6.003], [-3.914, 4.136, 7.702], [-0.148, 10.075, 7.867], [3.941, 4.478, 7.978], [1.887, 8.592, 7.9], [0.07, 4.407, 8.126], [-2.178, 8.455, 8.172], [-1.852, 2.715, 8.178], [2.019, 2.645, 8.27], [-7.731, 6.0, 9.504], [4.145, 6.028, 9.775], [-4.615, 4.821, 9.976], [2.613, 7.733, 10.197], [-3.516, 7.546, 10.318], [-5.816, 6.919, 10.379], [0.459, 5.091, 10.357], [6.119, 7.219, 10.703], [-0.277, 9.548, 10.881], [3.585, 4.687, 11.755], [-2.629, 4.818, 11.837], [-0.442, 7.549, 11.888], [1.204, 2.113, 11.944], [7.791, 5.882, 12.257], [3.763, 8.739, 12.283], [1.859, 6.534, 12.295], [-4.631, 8.286, 12.382], [-2.223, 9.32, 12.427], [-0.6, 5.435, 12.499], [1.373, 4.128, 12.492], [-2.609, 6.902, 12.504], [-5.068, 5.825, 12.8], [-1.079, 2.966, 12.762], [5.025, 6.366, 13.046], [1.018, 9.212, 13.151], [3.37, 4.547, 14.326], [-0.633, 7.391, 14.404], [-2.541, 5.04, 14.403], [1.474, 2.19, 14.424], [-6.97, 5.47, 14.642], [-2.986, 2.588, 14.629], [-0.957, 1.216, 14.63], [-4.952, 4.049, 14.653], [2.602, 7.29, 14.869], [-1.391, 10.177, 14.89], [0.551, 4.939, 14.919], [-3.454, 7.804, 14.88], [-4.972, 6.007, 16.28], [-0.99, 3.138, 16.28], [1.059, 9.301, 16.376], [5.039, 6.439, 16.351], [0.618, 6.869, 16.634], [4.612, 4.015, 16.613], [2.611, 5.471, 16.67], [-1.388, 8.336, 16.686], [-1.81, 5.902, 16.942], [2.199, 3.049, 16.941], [-3.816, 3.499, 16.984], [0.196, 0.651, 16.978], [2.62, 7.419, 18.323], [-1.376, 10.303, 18.314], [0.614, 5.038, 18.408], [-3.378, 7.909, 18.408], [0.208, 2.606, 18.628], [-3.783, 5.465, 18.615], [-5.779, 6.913, 18.672], [-1.784, 4.037, 18.668], [5.808, 7.318, 18.897], [1.822, 10.181, 18.902], [3.805, 4.938, 18.988], [-0.193, 7.801, 18.985], [2.241, 3.165, 20.33], [-1.754, 6.005, 20.313], [0.229, 0.745, 20.354], [-3.784, 3.58, 20.343], [-0.167, 9.757, 20.63], [3.811, 6.865, 20.654], [1.815, 8.335, 20.694], [5.827, 5.504, 20.707], [-2.589, 8.821, 20.947], [1.385, 5.918, 20.968], [-4.582, 6.35, 20.972], [-0.621, 3.497, 21.01]]}}, {"contact_face": "(101)", "contact_strains_percent": [0.3, -6.2], "area_angstrom2": 91.5, "formula": "Ga31In28Ni29P62Ta56", "electron_barrier_eV": 0.8, "hole_barrier_eV": 0.93, "interface_energy_J_per_m2": 0.53, "rough_electron_barriers_at_the_semiconductors_upper_and_lower_faces_from_the_field_in_its_middle_eV": [0.87, 0.74], "k_mesh": [4, 4, 1], "largest_force_eV_per_angstrom": 0.053, "relaxation_settled": true, "thickest_mixed_layer_angstrom": 2.2, "contact_atoms": 85, "contact_atoms_over_3.6_angstrom_from_the_semiconductors": 49, "structure_from_the_learned_potential": {"lattice_angstrom": [[8.004, 5.714, 0.0], [-8.004, 5.714, 0.0], [3.624, 2.772, 43.13]], "species": ["Ta", "Ta", "Ta", "Ta", "Ni", "Ni", "Ni", "Ni", "Ta", "Ta", "Ta", "Ta", "Ta", "Ta", "Ta", "Ta", "Ni", "Ni", "Ni", "Ni", "Ta", "Ta", "Ta", "Ta", "P", "P", "P", "Ga", "P", "P", "Ga", "Ni", "Ga", "Ga", "In", "In", "P", "In", "P", "In", "P", "P", "P", "P", "P", "P", "Ga", "Ga", "Ga", "Ga", "In", "In", "In", "In", "P", "P", "P", "P", "Ga", "P", "Ga", "P", "Ga", "P", "Ga", "P", "P", "In", "P", "In", "P", "In", "P", "In", "Ga", "P", "Ga", "P", "Ga", "P", "Ga", "P", "P", "In", "P", "In", "P", "In", "P", "In", "Ga", "P", "Ga", "P", "Ga", "P", "Ga", "P", "P", "In", "P", "In", "P", "In", "P", "In", "Ga", "P", "Ga", "P", "Ga", "P", "Ga", "P", "P", "P", "P", "P", "In", "In", "In", "In", "Ga", "Ga", "Ga", "P", "P", "P", "Ga", "P", "P", "In", "P", "P", "In", "In", "P", "In", "Ga", "Ga", "Ni", "P", "Ga", "P", "P", "Ta", "P", "Ta", "Ta", "Ta", "Ni", "Ni", "Ni", "P", "Ta", "Ta", "Ta", "Ta", "Ta", "Ta", "Ta", "Ta", "Ni", "Ni", "Ni", "Ni", "Ta", "Ta", "Ta", "Ta", "Ta", "Ta", "Ta", "Ta", "Ni", "Ni", "Ni", "Ni", "Ta", "Ta", "Ta", "Ta", "Ta", "Ta", "Ta", "Ta", "Ni", "Ni", "Ni", "Ni", "Ta", "Ta", "Ta", "Ta", "Ta", "Ta", "Ta", "Ta", "Ni", "Ni", "Ni", "Ni", "Ta", "Ta", "Ta", "Ta"], "cartesian_positions_angstrom": [[4.649, 4.745, -18.17], [-1.341, 6.165, -18.157], [0.638, 1.865, -18.148], [2.617, 9.018, -18.1], [-3.815, 5.249, -17.859], [2.217, 3.805, -17.851], [6.196, 6.67, -17.81], [0.213, 8.124, -17.782], [-4.108, 7.676, -17.646], [-2.116, 3.405, -17.636], [1.897, 6.264, -17.62], [-0.089, 10.558, -17.484], [0.224, 4.253, -16.342], [-1.801, 8.626, -16.25], [4.172, 7.166, -16.226], [-5.836, 5.69, -16.216], [-4.133, 3.919, -15.843], [-0.09, 6.65, -15.833], [1.898, 2.435, -15.815], [5.878, 5.331, -15.753], [-2.549, 5.852, -15.641], [3.477, 4.357, -15.636], [-0.593, 1.561, -15.577], [1.586, 8.557, -15.358], [-3.967, 7.76, -15.095], [1.964, 6.13, -15.057], [-2.076, 3.432, -15.049], [-0.109, 10.508, -14.457], [-0.757, 7.882, -14.102], [1.348, 1.251, -14.02], [-4.642, 5.266, -13.821], [4.129, 8.411, -13.794], [4.741, 6.123, -13.709], [-0.774, 5.438, -13.723], [1.925, 8.376, -12.267], [2.035, 2.908, -12.13], [4.08, 4.462, -12.07], [-2.074, 2.658, -12.0], [0.109, 10.179, -11.98], [-1.888, 8.68, -11.874], [-0.088, 4.284, -11.863], [-4.107, 4.308, -11.79], [1.98, 6.97, -10.116], [-5.964, 7.105, -10.048], [-1.99, 6.998, -10.006], [5.998, 6.952, -9.948], [0.055, 11.466, -10.005], [3.979, 5.669, -9.987], [-0.005, 5.68, -9.94], [-4.012, 5.75, -9.915], [1.998, 8.523, -8.068], [-1.975, 8.585, -7.996], [-2.012, 2.856, -7.995], [2.009, 2.862, -7.99], [0.036, 10.128, -8.023], [4.006, 4.394, -7.99], [-4.018, 4.394, -7.981], [-0.005, 4.388, -7.971], [-4.002, 5.714, -6.003], [2.001, 7.021, -6.003], [8.004, 5.714, -6.003], [-2.001, 7.021, -6.003], [0.0, 5.714, -6.003], [6.003, 7.021, -6.003], [4.002, 5.714, -6.003], [-6.003, 7.021, -6.003], [-4.002, 4.406, -4.002], [2.001, 8.57, -4.002], [0.0, 10.119, -4.002], [-2.001, 8.57, -4.002], [0.0, 4.406, -4.002], [-2.001, 2.857, -4.002], [4.002, 4.406, -4.002], [2.001, 2.857, -4.002], [-4.002, 5.714, -2.001], [2.001, 7.021, -2.001], [8.004, 5.714, -2.001], [-2.001, 7.021, -2.001], [0.0, 5.714, -2.001], [6.003, 7.021, -2.001], [4.002, 5.714, -2.001], [-6.003, 7.021, -2.001], [-4.002, 4.406, 0.0], [2.001, 8.57, 0.0], [0.0, 10.119, 0.0], [-2.001, 8.57, 0.0], [0.0, 4.406, 0.0], [-2.001, 2.857, 0.0], [4.002, 4.406, 0.0], [2.001, 2.857, 0.0], [-4.002, 5.714, 2.001], [2.001, 7.021, 2.001], [8.004, 5.714, 2.001], [-2.001, 7.021, 2.001], [0.0, 5.714, 2.001], [6.003, 7.021, 2.001], [4.002, 5.714, 2.001], [-6.003, 7.021, 2.001], [-4.002, 4.406, 4.002], [2.001, 8.57, 4.002], [0.0, 10.119, 4.002], [-2.001, 8.57, 4.002], [0.0, 4.406, 4.002], [-2.001, 2.857, 4.002], [4.002, 4.406, 4.002], [2.001, 2.857, 4.002], [-4.002, 5.714, 6.003], [2.001, 7.021, 6.003], [8.004, 5.714, 6.003], [-2.001, 7.021, 6.003], [0.0, 5.714, 6.003], [6.003, 7.021, 6.003], [4.002, 5.714, 6.003], [-6.003, 7.021, 6.003], [-4.0, 4.351, 7.904], [-0.016, 10.084, 7.972], [4.003, 4.41, 7.996], [-0.006, 4.449, 8.08], [1.974, 2.896, 8.008], [-2.006, 8.543, 8.002], [-1.962, 2.847, 8.023], [1.978, 8.541, 8.036], [-4.014, 5.714, 9.799], [-0.028, 11.383, 9.937], [3.978, 5.758, 9.956], [-6.034, 6.97, 9.96], [-1.985, 6.968, 10.006], [6.024, 7.022, 10.036], [0.051, 5.636, 10.199], [1.97, 7.044, 10.114], [-3.893, 4.266, 11.62], [-2.034, 8.728, 11.818], [3.937, 4.548, 11.964], [-0.003, 10.252, 12.084], [1.983, 8.603, 12.134], [-1.884, 2.749, 12.218], [0.236, 4.373, 12.318], [1.638, 1.885, 12.369], [-4.422, 5.622, 13.355], [4.828, 6.182, 13.37], [2.271, 4.073, 13.452], [-1.443, 7.244, 13.811], [-0.095, 11.615, 14.249], [1.83, 7.295, 14.556], [3.896, 3.103, 14.722], [0.092, 5.385, 14.75], [-2.171, 4.341, 14.805], [4.141, 8.207, 15.119], [-5.802, 6.938, 15.136], [-1.833, 9.6, 15.184], [5.792, 6.306, 15.5], [-0.138, 7.795, 15.53], [-4.195, 4.934, 15.559], [1.549, 3.549, 15.647], [3.295, 5.429, 15.763], [1.434, 9.759, 15.818], [-2.702, 6.895, 15.883], [-0.75, 2.594, 15.912], [-0.191, 11.535, 17.158], [1.77, 7.28, 17.219], [3.712, 3.044, 17.269], [-2.262, 4.404, 17.333], [-0.704, 6.379, 17.428], [5.326, 4.945, 17.435], [3.328, 9.236, 17.462], [1.297, 2.138, 17.49], [4.987, 7.35, 17.781], [-0.991, 8.808, 17.804], [-5.029, 5.968, 17.822], [0.944, 4.593, 17.869], [3.277, 5.456, 19.068], [1.29, 9.736, 19.06], [-0.729, 2.585, 19.07], [-2.727, 6.885, 19.085], [-3.03, 9.31, 19.441], [2.979, 7.874, 19.437], [-7.037, 6.45, 19.44], [-1.039, 5.032, 19.472], [6.54, 5.546, 19.736], [-3.496, 4.124, 19.82], [2.511, 2.704, 19.808], [0.53, 6.983, 19.766], [0.996, 4.542, 21.066], [-0.999, 8.821, 21.038], [5.01, 7.384, 21.039], [-5.011, 5.976, 21.063], [-3.435, 7.923, 21.391], [2.572, 6.494, 21.374], [0.569, 10.776, 21.37], [-1.432, 3.635, 21.387], [4.249, 4.632, 21.729], [2.255, 8.923, 21.731], [0.258, 1.782, 21.731], [-1.757, 6.068, 21.75], [2.542, 2.696, 23.004], [0.528, 6.986, 22.954], [6.532, 5.551, 22.946], [-3.472, 4.138, 22.98], [-3.772, 6.558, 23.369], [2.232, 5.112, 23.327], [0.233, 9.403, 23.31], [-1.767, 2.258, 23.316], [-2.215, 8.513, 23.686], [3.8, 7.082, 23.675], [-6.202, 5.659, 23.692], [-0.221, 4.242, 23.703]]}, "structure_relaxed_in_r2scan": {"lattice_angstrom": [[8.004, 5.714, 0.0], [-8.004, 5.714, 0.0], [3.626, 2.852, 43.178]], "species": ["Ta", "Ta", "Ta", "Ta", "Ni", "Ni", "Ni", "Ni", "Ta", "Ta", "Ta", "Ta", "Ta", "Ta", "Ta", "Ta", "Ni", "Ni", "Ni", "Ni", "Ta", "Ta", "Ta", "Ta", "P", "P", "P", "Ga", "P", "P", "Ga", "Ni", "Ga", "Ga", "In", "In", "P", "In", "P", "In", "P", "P", "P", "P", "P", "P", "Ga", "Ga", "Ga", "Ga", "In", "In", "In", "In", "P", "P", "P", "P", "Ga", "P", "Ga", "P", "Ga", "P", "Ga", "P", "P", "In", "P", "In", "P", "In", "P", "In", "Ga", "P", "Ga", "P", "Ga", "P", "Ga", "P", "P", "In", "P", "In", "P", "In", "P", "In", "Ga", "P", "Ga", "P", "Ga", "P", "Ga", "P", "P", "In", "P", "In", "P", "In", "P", "In", "Ga", "P", "Ga", "P", "Ga", "P", "Ga", "P", "P", "P", "P", "P", "In", "In", "In", "In", "Ga", "Ga", "Ga", "P", "P", "P", "Ga", "P", "P", "In", "P", "P", "In", "In", "P", "In", "Ga", "Ga", "Ni", "P", "Ga", "P", "P", "Ta", "P", "Ta", "Ta", "Ta", "Ni", "Ni", "Ni", "P", "Ta", "Ta", "Ta", "Ta", "Ta", "Ta", "Ta", "Ta", "Ni", "Ni", "Ni", "Ni", "Ta", "Ta", "Ta", "Ta", "Ta", "Ta", "Ta", "Ta", "Ni", "Ni", "Ni", "Ni", "Ta", "Ta", "Ta", "Ta", "Ta", "Ta", "Ta", "Ta", "Ni", "Ni", "Ni", "Ni", "Ta", "Ta", "Ta", "Ta", "Ta", "Ta", "Ta", "Ta", "Ni", "Ni", "Ni", "Ni", "Ta", "Ta", "Ta", "Ta"], "cartesian_positions_angstrom": [[4.652, 4.74, -18.188], [-1.335, 6.167, -18.136], [0.637, 1.855, -18.136], [2.627, 9.014, -18.069], [-3.8, 5.239, -17.86], [2.219, 3.808, -17.88], [6.198, 6.68, -17.831], [0.209, 8.119, -17.761], [-4.148, 7.668, -17.64], [-2.1, 3.409, -17.607], [1.908, 6.272, -17.616], [-0.124, 10.559, -17.467], [0.249, 4.268, -16.362], [-1.839, 8.626, -16.21], [4.198, 7.19, -16.229], [-5.819, 5.709, -16.242], [-4.129, 3.928, -15.814], [-0.049, 6.647, -15.815], [1.883, 2.456, -15.796], [5.884, 5.34, -15.784], [-2.546, 5.902, -15.612], [3.49, 4.368, -15.656], [-0.634, 1.616, -15.538], [1.583, 8.573, -15.355], [-4.011, 7.758, -15.075], [2.0, 6.136, -15.052], [-2.068, 3.499, -15.018], [-0.158, 10.518, -14.447], [-0.79, 7.853, -14.104], [1.328, 1.252, -14.033], [-4.694, 5.229, -13.826], [4.179, 8.384, -13.793], [4.744, 6.09, -13.733], [-0.752, 5.414, -13.742], [1.919, 8.348, -12.299], [2.046, 2.876, -12.133], [4.082, 4.444, -12.086], [-2.051, 2.668, -11.989], [0.112, 10.183, -11.977], [-1.883, 8.671, -11.882], [-0.062, 4.288, -11.871], [-4.111, 4.304, -11.813], [1.985, 6.972, -10.116], [-5.964, 7.088, -10.044], [-1.994, 6.994, -10.012], [5.996, 6.951, -9.941], [0.055, 11.458, -10.005], [3.981, 5.66, -10.003], [-0.003, 5.684, -9.945], [-4.014, 5.732, -9.926], [1.998, 8.522, -8.076], [-1.976, 8.578, -8.01], [-2.012, 2.859, -7.999], [2.013, 2.858, -7.999], [0.032, 10.125, -8.015], [4.008, 4.395, -7.991], [-4.018, 4.391, -7.977], [-0.002, 4.388, -7.969], [-4.002, 5.714, -6.003], [2.001, 7.021, -6.003], [8.004, 5.714, -6.003], [-2.001, 7.021, -6.003], [0.0, 5.714, -6.003], [6.003, 7.021, -6.003], [4.002, 5.714, -6.003], [-6.003, 7.021, -6.003], [-4.002, 4.406, -4.002], [2.001, 8.57, -4.002], [0.0, 10.119, -4.002], [-2.001, 8.57, -4.002], [0.0, 4.406, -4.002], [-2.001, 2.857, -4.002], [4.002, 4.406, -4.002], [2.001, 2.857, -4.002], [-4.002, 5.714, -2.001], [2.001, 7.021, -2.001], [8.004, 5.714, -2.001], [-2.001, 7.021, -2.001], [0.0, 5.714, -2.001], [6.003, 7.021, -2.001], [4.002, 5.714, -2.001], [-6.003, 7.021, -2.001], [-4.002, 4.406, 0.0], [2.001, 8.57, 0.0], [0.0, 10.119, 0.0], [-2.001, 8.57, 0.0], [0.0, 4.406, 0.0], [-2.001, 2.857, 0.0], [4.002, 4.406, 0.0], [2.001, 2.857, 0.0], [-4.002, 5.714, 2.001], [2.001, 7.021, 2.001], [8.004, 5.714, 2.001], [-2.001, 7.021, 2.001], [0.0, 5.714, 2.001], [6.003, 7.021, 2.001], [4.002, 5.714, 2.001], [-6.003, 7.021, 2.001], [-4.002, 4.406, 4.002], [2.001, 8.57, 4.002], [0.0, 10.119, 4.002], [-2.001, 8.57, 4.002], [0.0, 4.406, 4.002], [-2.001, 2.857, 4.002], [4.002, 4.406, 4.002], [2.001, 2.857, 4.002], [-4.002, 5.714, 6.003], [2.001, 7.021, 6.003], [8.004, 5.714, 6.003], [-2.001, 7.021, 6.003], [0.0, 5.714, 6.003], [6.003, 7.021, 6.003], [4.002, 5.714, 6.003], [-6.003, 7.021, 6.003], [-4.006, 4.35, 7.903], [-0.012, 10.084, 7.963], [4.005, 4.41, 7.986], [-0.003, 4.445, 8.067], [1.98, 2.896, 8.008], [-2.002, 8.542, 8.011], [-1.966, 2.85, 8.028], [1.976, 8.536, 8.046], [-4.018, 5.708, 9.809], [-0.013, 11.4, 9.918], [3.977, 5.753, 9.949], [-6.021, 6.988, 9.962], [-1.981, 6.955, 9.999], [6.021, 7.019, 10.034], [0.05, 5.611, 10.206], [1.964, 7.041, 10.119], [-3.895, 4.283, 11.644], [-2.044, 8.718, 11.808], [3.892, 4.499, 11.937], [-0.026, 10.254, 12.028], [1.976, 8.614, 12.141], [-1.944, 2.696, 12.257], [0.218, 4.347, 12.342], [1.635, 1.876, 12.386], [-4.398, 5.641, 13.389], [4.777, 6.06, 13.394], [2.243, 4.101, 13.476], [-1.39, 7.252, 13.786], [-0.11, 11.532, 14.222], [1.849, 7.281, 14.553], [3.86, 3.087, 14.695], [0.092, 5.382, 14.746], [-2.151, 4.304, 14.81], [4.214, 8.127, 15.082], [-5.829, 6.914, 15.132], [-1.896, 9.533, 15.19], [5.81, 6.238, 15.495], [-0.124, 7.811, 15.553], [-4.175, 4.867, 15.569], [1.53, 3.526, 15.639], [3.271, 5.404, 15.78], [1.468, 9.742, 15.838], [-2.729, 6.866, 15.791], [-0.741, 2.539, 15.9], [-0.18, 11.514, 17.16], [1.792, 7.255, 17.205], [3.742, 3.011, 17.25], [-2.246, 4.388, 17.315], [-0.724, 6.35, 17.394], [5.348, 4.902, 17.445], [3.356, 9.202, 17.473], [1.314, 2.139, 17.508], [5.014, 7.325, 17.758], [-0.984, 8.778, 17.811], [-5.044, 5.938, 17.784], [0.949, 4.603, 17.852], [3.301, 5.44, 19.077], [1.314, 9.71, 19.066], [-0.697, 2.579, 19.067], [-2.735, 6.869, 19.09], [-3.01, 9.304, 19.455], [3.011, 7.873, 19.45], [-7.016, 6.439, 19.449], [-1.013, 5.052, 19.49], [6.547, 5.548, 19.765], [-3.478, 4.141, 19.826], [2.515, 2.708, 19.807], [0.534, 7.0, 19.786], [1.006, 4.548, 21.087], [-1.002, 8.827, 21.085], [5.027, 7.399, 21.072], [-5.001, 5.978, 21.104], [-3.44, 7.938, 21.412], [2.581, 6.519, 21.393], [0.575, 10.8, 21.388], [-1.424, 3.664, 21.403], [4.257, 4.665, 21.725], [2.263, 8.96, 21.734], [0.268, 1.813, 21.741], [-1.759, 6.106, 21.778], [2.551, 2.752, 23.038], [0.55, 7.048, 22.989], [6.537, 5.614, 22.959], [-3.464, 4.199, 23.001], [-3.762, 6.618, 23.433], [2.25, 5.173, 23.366], [0.251, 9.467, 23.355], [-1.756, 2.33, 23.353], [-2.209, 8.588, 23.735], [3.813, 7.154, 23.702], [-6.19, 5.732, 23.73], [-0.208, 4.338, 23.722]]}}, {"contact_face": "(100)", "contact_strains_percent": [6.0, -4.0], "area_angstrom2": 91.5, "formula": "Ga24In25Ni31P53Ta54", "electron_barrier_eV": 0.88, "hole_barrier_eV": 0.86, "interface_energy_J_per_m2": 0.44, "rough_electron_barriers_at_the_semiconductors_upper_and_lower_faces_from_the_field_in_its_middle_eV": [1.05, 0.7], "k_mesh": [4, 2, 1], "largest_force_eV_per_angstrom": 0.117, "relaxation_settled": true, "thickest_mixed_layer_angstrom": 1.3, "contact_atoms": 85, "contact_atoms_over_3.6_angstrom_from_the_semiconductors": 48, "structure_from_the_learned_potential": {"lattice_angstrom": [[8.004, 0.0, 0.0], [0.0, 11.427, 0.0], [0.169, 4.267, 39.15]], "species": ["Ni", "Ni", "Ni", "Ni", "Ni", "Ni", "Ta", "Ta", "Ta", "Ta", "Ta", "Ta", "Ta", "Ta", "Ta", "Ta", "Ta", "Ta", "Ni", "Ni", "Ni", "Ni", "Ni", "Ni", "P", "P", "In", "In", "In", "In", "P", "P", "Ni", "P", "P", "P", "Ga", "P", "Ga", "P", "Ga", "Ga", "In", "In", "In", "In", "P", "P", "P", "P", "Ga", "P", "Ga", "P", "Ga", "P", "Ga", "P", "P", "In", "P", "In", "P", "In", "P", "In", "Ga", "P", "Ga", "P", "Ga", "P", "Ga", "P", "P", "In", "P", "In", "P", "In", "P", "In", "Ga", "P", "Ga", "P", "Ga", "P", "Ga", "P", "P", "In", "P", "In", "P", "In", "P", "In", "Ga", "P", "Ga", "P", "Ga", "P", "Ga", "P", "P", "P", "P", "P", "In", "In", "In", "In", "Ga", "Ga", "In", "Ga", "P", "P", "P", "Ga", "P", "P", "P", "P", "P", "Ta", "Ta", "Ta", "Ta", "Ta", "Ta", "Ni", "Ni", "Ni", "Ni", "Ni", "Ni", "Ta", "Ta", "Ta", "Ta", "Ta", "Ta", "Ta", "Ta", "Ta", "Ta", "Ta", "Ta", "Ni", "Ni", "Ni", "Ni", "Ni", "Ni", "Ta", "Ta", "Ta", "Ta", "Ta", "Ta", "Ta", "Ta", "Ta", "Ta", "Ta", "Ta", "Ni", "Ni", "Ni", "Ni", "Ni", "Ni", "Ta", "Ta", "Ta", "Ta", "Ta", "Ta", "Ta", "Ta", "Ta", "Ta", "Ta", "Ta"], "cartesian_positions_angstrom": [[0.748, 1.254, -16.545], [2.07, 10.753, -16.536], [7.408, 3.162, -16.496], [3.373, 8.849, -16.49], [4.725, 6.951, -16.456], [6.066, 5.054, -16.443], [7.582, 10.396, -15.663], [4.6, 11.12, -15.651], [4.878, 2.797, -15.559], [7.234, 7.326, -15.514], [1.893, 3.521, -15.483], [2.23, 6.603, -15.438], [7.24, 1.598, -14.547], [2.213, 0.835, -14.516], [4.863, 8.52, -14.479], [1.982, 9.34, -14.361], [4.596, 5.466, -14.338], [7.498, 4.614, -14.344], [4.639, 1.172, -13.514], [3.469, 3.123, -13.448], [0.667, 6.927, -13.415], [6.09, 10.772, -13.455], [7.534, 8.95, -13.422], [2.081, 5.006, -13.234], [0.279, 11.097, -13.246], [3.921, 10.545, -13.137], [1.129, 2.616, -12.437], [6.169, 7.109, -12.353], [3.007, 7.404, -12.39], [5.978, 2.997, -12.278], [0.26, 5.202, -12.025], [3.928, 4.695, -11.955], [2.237, 11.095, -11.896], [0.47, 9.648, -11.536], [5.859, 1.334, -10.235], [1.694, 1.369, -10.243], [3.828, 11.486, -10.158], [2.228, 7.082, -9.917], [7.808, 11.36, -9.951], [6.086, 6.933, -9.843], [0.183, 5.833, -9.752], [4.09, 5.638, -9.724], [6.039, 2.747, -8.085], [2.012, 2.769, -8.063], [5.959, 8.642, -7.985], [2.046, 8.663, -7.976], [3.994, 10.251, -8.079], [0.038, 4.332, -7.969], [7.985, 10.131, -7.95], [4.035, 4.257, -7.885], [8.004, 0.0, -6.003], [6.003, 7.021, -6.003], [8.004, 5.714, -6.003], [6.003, 1.308, -6.003], [4.002, 0.0, -6.003], [2.001, 7.021, -6.003], [4.002, 5.714, -6.003], [2.001, 1.308, -6.003], [8.004, 10.119, -4.002], [6.003, 8.57, -4.002], [8.004, 4.406, -4.002], [6.003, 2.857, -4.002], [4.002, 10.119, -4.002], [2.001, 8.57, -4.002], [4.002, 4.406, -4.002], [2.001, 2.857, -4.002], [8.004, 0.0, -2.001], [6.003, 7.021, -2.001], [8.004, 5.714, -2.001], [6.003, 1.308, -2.001], [4.002, 0.0, -2.001], [2.001, 7.021, -2.001], [4.002, 5.714, -2.001], [2.001, 1.308, -2.001], [8.004, 10.119, 0.0], [6.003, 8.57, 0.0], [8.004, 4.406, 0.0], [6.003, 2.857, 0.0], [4.002, 10.119, 0.0], [2.001, 8.57, 0.0], [4.002, 4.406, 0.0], [2.001, 2.857, 0.0], [8.004, 0.0, 2.001], [6.003, 7.021, 2.001], [8.004, 5.714, 2.001], [6.003, 1.308, 2.001], [4.002, 0.0, 2.001], [2.001, 7.021, 2.001], [4.002, 5.714, 2.001], [2.001, 1.308, 2.001], [8.004, 10.119, 4.002], [6.003, 8.57, 4.002], [8.004, 4.406, 4.002], [6.003, 2.857, 4.002], [4.002, 10.119, 4.002], [2.001, 8.57, 4.002], [4.002, 4.406, 4.002], [2.001, 2.857, 4.002], [8.004, 0.0, 6.003], [6.003, 7.021, 6.003], [8.004, 5.714, 6.003], [6.003, 1.308, 6.003], [4.002, 0.0, 6.003], [2.001, 7.021, 6.003], [4.002, 5.714, 6.003], [2.001, 1.308, 6.003], [3.947, 4.497, 7.972], [3.989, 9.986, 7.955], [0.063, 10.033, 7.953], [7.976, 4.431, 7.991], [1.977, 2.924, 7.941], [5.914, 2.959, 8.003], [6.069, 8.478, 8.118], [2.018, 8.354, 8.206], [3.752, 11.544, 9.675], [7.79, 11.562, 9.701], [3.326, 6.295, 9.789], [0.658, 5.501, 10.003], [5.766, 1.372, 9.941], [1.791, 1.404, 9.939], [7.167, 7.395, 10.366], [5.104, 7.242, 11.622], [0.145, 3.581, 11.998], [4.164, 3.595, 12.028], [6.995, 11.187, 12.087], [2.936, 11.151, 12.101], [1.647, 7.508, 12.17], [2.306, 5.148, 12.425], [7.64, 8.845, 12.393], [2.06, 2.064, 12.43], [5.084, 1.344, 12.434], [7.377, 5.891, 12.562], [4.819, 9.71, 12.765], [6.218, 3.595, 13.292], [7.571, 1.69, 13.324], [4.852, 5.467, 13.325], [0.918, 11.213, 13.357], [2.234, 9.334, 13.376], [3.522, 7.407, 13.425], [6.034, 7.732, 14.425], [0.73, 3.973, 14.517], [3.706, 3.226, 14.541], [3.45, 11.617, 14.582], [1.015, 7.041, 14.595], [6.456, 10.887, 14.609], [6.391, 5.159, 15.514], [6.07, 2.081, 15.524], [1.077, 1.357, 15.532], [3.386, 5.85, 15.533], [3.759, 8.977, 15.574], [0.769, 9.677, 15.574], [3.575, 1.709, 16.593], [6.247, 9.306, 16.574], [0.889, 5.502, 16.578], [4.92, 11.235, 16.608], [7.548, 7.418, 16.577], [2.229, 3.606, 16.575], [2.412, 10.871, 17.515], [5.055, 7.054, 17.478], [7.734, 3.25, 17.475], [7.424, 11.588, 17.498], [2.072, 7.779, 17.507], [4.74, 3.967, 17.48], [2.05, 2.043, 18.635], [4.724, 9.657, 18.645], [7.387, 5.864, 18.629], [5.091, 1.358, 18.653], [7.76, 8.986, 18.659], [2.417, 5.172, 18.634], [4.903, 5.518, 19.566], [7.574, 1.693, 19.578], [2.239, 9.324, 19.615], [6.242, 3.607, 19.565], [0.906, 11.22, 19.61], [3.57, 7.424, 19.598], [3.757, 3.264, 20.552], [6.416, 10.858, 20.6], [1.078, 7.085, 20.569], [0.722, 3.94, 20.549], [3.402, 11.571, 20.594], [6.054, 7.782, 20.59], [3.405, 5.874, 21.663], [6.049, 2.028, 21.642], [0.744, 9.684, 21.736], [6.418, 5.173, 21.63], [1.064, 1.325, 21.688], [3.729, 8.971, 21.726]]}, "structure_relaxed_in_r2scan": {"lattice_angstrom": [[8.004, 0.0, 0.0], [0.0, 11.427, 0.0], [0.194, 4.255, 39.221]], "species": ["Ni", "Ni", "Ni", "Ni", "Ni", "Ni", "Ta", "Ta", "Ta", "Ta", "Ta", "Ta", "Ta", "Ta", "Ta", "Ta", "Ta", "Ta", "Ni", "Ni", "Ni", "Ni", "Ni", "Ni", "P", "P", "In", "In", "In", "In", "P", "P", "Ni", "P", "P", "P", "Ga", "P", "Ga", "P", "Ga", "Ga", "In", "In", "In", "In", "P", "P", "P", "P", "Ga", "P", "Ga", "P", "Ga", "P", "Ga", "P", "P", "In", "P", "In", "P", "In", "P", "In", "Ga", "P", "Ga", "P", "Ga", "P", "Ga", "P", "P", "In", "P", "In", "P", "In", "P", "In", "Ga", "P", "Ga", "P", "Ga", "P", "Ga", "P", "P", "In", "P", "In", "P", "In", "P", "In", "Ga", "P", "Ga", "P", "Ga", "P", "Ga", "P", "P", "P", "P", "P", "In", "In", "In", "In", "Ga", "Ga", "In", "Ga", "P", "P", "P", "Ga", "P", "P", "P", "P", "P", "Ta", "Ta", "Ta", "Ta", "Ta", "Ta", "Ni", "Ni", "Ni", "Ni", "Ni", "Ni", "Ta", "Ta", "Ta", "Ta", "Ta", "Ta", "Ta", "Ta", "Ta", "Ta", "Ta", "Ta", "Ni", "Ni", "Ni", "Ni", "Ni", "Ni", "Ta", "Ta", "Ta", "Ta", "Ta", "Ta", "Ta", "Ta", "Ta", "Ta", "Ta", "Ta", "Ni", "Ni", "Ni", "Ni", "Ni", "Ni", "Ta", "Ta", "Ta", "Ta", "Ta", "Ta", "Ta", "Ta", "Ta", "Ta", "Ta", "Ta"], "cartesian_positions_angstrom": [[0.732, 1.276, -16.582], [2.055, 10.77, -16.549], [7.381, 3.178, -16.526], [3.344, 8.851, -16.501], [4.716, 6.97, -16.488], [6.048, 5.071, -16.509], [7.59, 10.422, -15.686], [4.57, 11.119, -15.667], [4.851, 2.847, -15.579], [7.22, 7.302, -15.533], [1.846, 3.559, -15.492], [2.24, 6.592, -15.438], [7.204, 1.607, -14.585], [2.206, 0.868, -14.548], [4.864, 8.548, -14.504], [1.947, 9.341, -14.349], [4.643, 5.476, -14.338], [7.444, 4.661, -14.354], [4.62, 1.18, -13.576], [3.43, 3.128, -13.497], [0.694, 6.996, -13.425], [6.093, 10.814, -13.446], [7.481, 8.988, -13.504], [2.083, 5.041, -13.284], [0.292, 11.156, -13.256], [3.937, 10.558, -13.145], [1.13, 2.667, -12.441], [6.182, 7.151, -12.37], [3.029, 7.418, -12.392], [5.94, 2.952, -12.313], [0.281, 5.24, -12.07], [3.9, 4.697, -11.989], [2.254, 11.092, -11.938], [0.529, 9.604, -11.614], [5.855, 1.331, -10.212], [1.673, 1.378, -10.274], [3.824, 11.462, -10.163], [2.262, 7.073, -9.917], [7.814, 11.351, -9.974], [6.099, 6.925, -9.861], [0.211, 5.834, -9.777], [4.112, 5.61, -9.737], [6.053, 2.748, -8.078], [2.013, 2.751, -8.077], [5.945, 8.628, -8.004], [2.041, 8.653, -7.982], [3.984, 10.24, -8.063], [0.051, 4.333, -7.974], [7.975, 10.12, -7.959], [4.035, 4.244, -7.883], [8.004, 0.0, -6.003], [6.003, 7.021, -6.003], [8.004, 5.714, -6.003], [6.003, 1.308, -6.003], [4.002, 0.0, -6.003], [2.001, 7.021, -6.003], [4.002, 5.714, -6.003], [2.001, 1.308, -6.003], [8.004, 10.119, -4.002], [6.003, 8.57, -4.002], [8.004, 4.406, -4.002], [6.003, 2.857, -4.002], [4.002, 10.119, -4.002], [2.001, 8.57, -4.002], [4.002, 4.406, -4.002], [2.001, 2.857, -4.002], [8.004, 0.0, -2.001], [6.003, 7.021, -2.001], [8.004, 5.714, -2.001], [6.003, 1.308, -2.001], [4.002, 0.0, -2.001], [2.001, 7.021, -2.001], [4.002, 5.714, -2.001], [2.001, 1.308, -2.001], [8.004, 10.119, 0.0], [6.003, 8.57, 0.0], [8.004, 4.406, 0.0], [6.003, 2.857, 0.0], [4.002, 10.119, 0.0], [2.001, 8.57, 0.0], [4.002, 4.406, 0.0], [2.001, 2.857, 0.0], [8.004, 0.0, 2.001], [6.003, 7.021, 2.001], [8.004, 5.714, 2.001], [6.003, 1.308, 2.001], [4.002, 0.0, 2.001], [2.001, 7.021, 2.001], [4.002, 5.714, 2.001], [2.001, 1.308, 2.001], [8.004, 10.119, 4.002], [6.003, 8.57, 4.002], [8.004, 4.406, 4.002], [6.003, 2.857, 4.002], [4.002, 10.119, 4.002], [2.001, 8.57, 4.002], [4.002, 4.406, 4.002], [2.001, 2.857, 4.002], [8.004, 0.0, 6.003], [6.003, 7.021, 6.003], [8.004, 5.714, 6.003], [6.003, 1.308, 6.003], [4.002, 0.0, 6.003], [2.001, 7.021, 6.003], [4.002, 5.714, 6.003], [2.001, 1.308, 6.003], [3.935, 4.517, 7.989], [4.016, 9.994, 7.949], [0.084, 10.037, 7.953], [7.949, 4.422, 7.986], [1.966, 2.945, 7.916], [5.887, 2.957, 7.99], [6.094, 8.494, 8.085], [2.056, 8.366, 8.201], [3.766, 11.569, 9.649], [7.798, 11.565, 9.71], [3.208, 6.285, 9.796], [0.574, 5.411, 10.045], [5.768, 1.387, 9.952], [1.803, 1.417, 9.922], [7.06, 7.412, 10.358], [5.076, 7.213, 11.674], [0.126, 3.572, 11.998], [4.172, 3.577, 12.058], [7.024, 11.185, 12.1], [2.947, 11.159, 12.126], [1.629, 7.492, 12.197], [2.301, 5.136, 12.359], [7.614, 8.837, 12.371], [2.078, 2.08, 12.415], [5.104, 1.328, 12.443], [7.394, 5.921, 12.554], [4.852, 9.724, 12.766], [6.22, 3.584, 13.337], [7.592, 1.686, 13.356], [4.832, 5.442, 13.37], [0.942, 11.219, 13.406], [2.232, 9.322, 13.419], [3.508, 7.372, 13.48], [5.999, 7.7, 14.414], [0.726, 3.953, 14.494], [3.708, 3.21, 14.557], [3.457, 11.601, 14.6], [1.033, 7.041, 14.617], [6.464, 10.868, 14.64], [6.432, 5.165, 15.537], [6.056, 2.071, 15.556], [1.103, 1.354, 15.565], [3.387, 5.821, 15.592], [3.764, 8.978, 15.599], [0.777, 9.652, 15.614], [3.579, 1.702, 16.637], [6.251, 9.295, 16.594], [0.899, 5.493, 16.608], [4.925, 11.233, 16.653], [7.546, 7.41, 16.607], [2.224, 3.593, 16.6], [2.427, 10.887, 17.56], [5.078, 7.055, 17.52], [7.752, 3.265, 17.521], [7.416, 11.56, 17.521], [2.062, 7.753, 17.527], [4.735, 3.95, 17.509], [2.044, 2.031, 18.699], [4.717, 9.642, 18.698], [7.392, 5.858, 18.688], [5.115, 1.37, 18.7], [7.768, 8.988, 18.683], [2.433, 5.164, 18.677], [4.905, 5.507, 19.611], [7.578, 1.694, 19.62], [2.24, 9.317, 19.65], [6.245, 3.608, 19.622], [0.908, 11.22, 19.668], [3.571, 7.419, 19.651], [3.759, 3.25, 20.605], [6.436, 10.859, 20.619], [1.094, 7.107, 20.606], [0.719, 3.934, 20.576], [3.394, 11.555, 20.615], [6.043, 7.774, 20.6], [3.399, 5.851, 21.726], [6.046, 2.008, 21.709], [0.731, 9.675, 21.791], [6.443, 5.202, 21.697], [1.09, 1.346, 21.752], [3.754, 8.999, 21.778]]}}], "notes_on_the_results": {"notes": ["in cells 1 and 3 the two interfaces together are rich in the semiconductor's anions, as the search could choose among a face's endings and add atoms; a real contact with fewer to draw on could have another barrier", "in 2 of its 3 cells the two crystals have mixed, so the interface isn't abrupt: the barrier there is that of the mixed layer found, and not of the contact's own crystal and face, and the interface energy includes the heat of that reaction, as far as this thin cell and short search let it go", "the search could add or remove atoms at the chemical potentials given, as if from a reservoir, and the interface energy includes what that gained; had the two crystals been their only source, with pure elements left over or the alloy's proportions shifted, the same cells would give 0.68 J/m², or less if those elements reacted in turn"]}, "run_times": ["structure search with the learned potential PET-MAD, 3 runs (181 to 206 atoms): 695 to 747 s each on 16 vCPUs (AMD EPYC, Intel Xeon).", "r²SCAN relaxation in our DFT code, 3 runs (181 to 206 atoms): 481 to 1,623 s each on 16 vCPUs (AMD EPYC, Intel Xeon).", "r²SCAN single point in our DFT code (181 atoms): 1,125 s on 60 vCPUs (Intel Xeon).", "r²SCAN single point in our DFT code, 2 runs (187 to 206 atoms): 161 to 436 s each on 60 vCPUs (AMD EPYC, Intel Xeon)."]}